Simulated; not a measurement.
{"formula": "La3Ir2O", "space_group": "C2/c", "property": "optical response and colour of a metal", "method": {"name": "r²SCAN", "program": "dft", "known_error": "In our tests on 21 metals, its reflectance near 633 nm missed the measured one by 4 percentage points in the median, but by 19 to 28 in copper, TiN and AuAl₂, and in an earlier test by 38 in VN."}, "notes": ["The spectrum is that of independent particles, without local fields or spin–orbit coupling. The free electrons' damping isn't calculated, but taken as 0.1 eV. The transitions between bands are smeared by 0.1 eV, and their lifetimes, which would smooth peaks and dips, are left out.", "A reflectance is a flat surface's at normal incidence, and the colour is that of its mirror reflection in daylight. They and ε are means over polarisations. The film is free-standing and has that mean ε, and the sunlight is AM1.5G. The sphere is far smaller than the wavelength, and a value for a range is a mean over photon energy. The dip is the lowest clear local minimum from 390 to 750 nm, and its place is only rough.", "r²SCAN misplaces the f levels of La, so the transitions from or to them are unreliable.", "The lowest plasmon is taken as the first energy at which ε₁ rises through zero with an ε₂ under 2, or under 5 if that zero is sharp. The strongest peak of energy loss can lie far higher. Over 8 eV ε₁ often grazes zero, so the plasmon can be many eV wide, and another zero could have counted. Its energy hasn't been tested against measurement."], "structure": {"cell": {"a": 11.905, "b": 6.365, "c": 7.71, "beta": 102.29}, "sites": [["La", "4e", 0, 0.0783, 0.25], ["La", "8f", 0.1552, 0.4085, 0.6495], ["Ir", "8f", 0.18, 0.0986, 0.0313], ["O", "4e", 0, 0.4447, 0.25]], "relaxed_in": "r²SCAN", "starting_structure": "a calculated one from the Alexandria database"}, "values": {"unscreened_plasma_energy_of_free_electrons_eV": 1.95, "least_unscreened_plasma_energy_over_polarisations_eV": 1.73, "polarisation_of_plasmon_and_onset": "in the direction in which the crystal conducts best", "lowest_plasmon_eV": 12.19, "interband_onset_eV": null, "reflectance_percent": {"450 nm": 45, "550 nm": 41, "633 nm": 45, "650 nm": 46}, "permittivity_at_633_nm": {"ε1": 4.7, "ε2": 14}, "dip_in_reflectance": {"wavelength_nm": 570, "reflectance_percent": 40}, "interband_ε2": {"0.5 eV": 33, "0.75 eV": 21, "1 eV": 21, "1.25 eV": 20, "1.5 eV": 16, "2 eV": 13, "3 eV": 14, "5 eV": 9.0}, "colour_CIELAB": {"L*": 71, "a*": 2, "b*": -3, "C*": 3}, "sunlight_absorbed_by_an_opaque_piece_percent": 53, "daylight_through_a_10_nm_film_percent": 32, "width_of_hyperbolic_range_eV": 0.0, "absorption_of_a_small_sphere_in_water_um2_per_um3": {"400 to 700 nm": 13, "700 to 1350 nm": 5.1}, "mean_interband_ε2_from_800_to_2500_nm": 21}, "ground_state": {"method": "r²SCAN", "program": "dft", "energy_above_hull_meV_per_atom": 104, "magnetic_order": "none"}, "notes_on_the_results": {"notes": ["The free electrons' plasma energy is 1.95 eV (2.1 at 24° from c, 2.0 along b and 1.7 at 37° from a). The plasmon is given for light polarised in the direction in which the crystal conducts best. That polarisation's ε₁ first rises through zero at 0.22 eV, but with an ε₂ of 109 that is too damped to count as a plasmon. The lowest zero that is sharp, or has little loss, is the plasmon at 12.19 eV.", "Up to 8 eV, the mean ε₂ of the transitions between bands has a local peak of 15 at 2.6 eV. For light polarised in the direction in which the crystal conducts best, the ε₂ of the transitions between bands is already over 1 at 0.3 eV, the lowest energy that is looked at, so no onset is given. A clear window, in which it stays under 1 just above the plasmon, is looked for only where the plasmon lies under 5 eV.", "At 633 nm, depending on the polarisation, the reflectance runs from 39 to 49%, a contrast of 9 points by the unrounded values.", "The absorption of a small sphere of it in water has no strong, clear peak between 0.5 and 5 eV, but rises to 55 μm² per μm³ by 5 eV. The sphere's plasmon needs ε₁ near −3.5 and a small ε₂.", "From 3.49 eV to 5.08 eV, ε₁ is negative for one polarisation and positive for another, and that is the widest of several such stretches. But to count as hyperbolic it has to be larger in size than ε₂ in both, and no such range is 0.05 eV wide. Within that stretch it comes nearest at 4.48 eV, where ε is −1.9 + 11i at 6° from c and 1.4 + 8.3i along b."]}, "run_times": {"this_property": ["r²SCAN single point with independent-particle optics (12 atoms, 245 k-points, 172 empty bands): 39 min on 16 vCPUs (AMD EPYC)."]}}